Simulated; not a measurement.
{"formula": "YSc3Al4", "space_group": "Pmma", "property": "Bader charges", "method": {"name": "r²SCAN, with Bader's analysis of the density", "program": "our DFT code", "known_error": "In our tests on over 100 crystals, our DFT code's and VASP's mean charges of an element differed by 0.01 e in the median, and by about 0.3 e at most, in perchlorates, where our DFT code's match a calculation with all the electrons."}, "notes": ["Sites are numbered by element in the order of the structure's list, and are given only where an element's atoms differ by 0.05 e or more.", "A Bader charge is not an oxidation state: in a salt it's usually smaller, and in an alloy it also counts how the atoms share the space.", "Our own script averages the atoms' charges, and gives any maximum of the density on a bond between two like atoms of a non-metal or metalloid to those atoms.", "Electrons between the atoms, as in an electride, count as an atom's unless the density has a maximum there."], "values": {"mean_charges_e": {"Y": 1.26, "Sc": 1.28, "Al": -1.27}, "charges_of_unlike_sites_e": {"Al1": -1.22, "Al2": -1.33}, "mean_basin_volumes_Å3": {"Y": 17.2, "Sc": 13.0, "Al": 26.5}}, "structure": {"cell": {"a": 9.815, "b": 6.426, "c": 5.149}, "sites": [["Y", "2a", 0, 0, 0], ["Sc", "2b", 0, 0.5, 0], ["Sc", "2e", 0.25, 0, 0.4022], ["Sc", "2f", 0.25, 0.5, 0.3731], ["Al", "4h", 0, 0.2669, 0.5], ["Al", "4k", 0.25, 0.2678, 0.8648]], "relaxed_in": "r²SCAN", "starting_structure": "a calculated one from the Alexandria database"}, "ground_state": {"method": "r²SCAN", "program": "our DFT code", "energy_above_hull_meV_per_atom": 32, "magnetic_order": "none"}, "run_times": {"this_property": ["Our DFT code, r²SCAN single point with Bader charges (16 atoms, 280 k-points): 13 s on 16 vCPUs (AMD EPYC)."]}}